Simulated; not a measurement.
{"formula": "LiSbO2", "space_group": "P2_1/c", "property": "band gap", "method": {"name": "HSE06, without phonons or spin–orbit coupling, but for the values that name the coupling", "program": "dft"}, "notes": ["HSE06's band edges were sought on its k-mesh, at points where the ground state's bands lie at or near their edges, and where its own levels pointed to a narrower gap. So a place that symmetry doesn't fix is usually taken from those bands, and is only rough.", "The change that spin–orbit coupling makes to the gap is from HSE06 made self-consistent with it.", "Coordinates of k are in the reciprocal axes of the conventional cell."], "caution": "The crystal's structure or ground state is in some doubt; see the notes after the results.", "values": {"band_gap_eV": 4.17, "gap_type": "indirect", "valence_top_at": "near k = (0, 0, 0.33)", "conduction_bottom_at": "near k = (0.36, 0, −0.43)", "least_direct_gap_eV": 4.34, "least_direct_gap_at": "near k = (0.33, 0.08, −0.46)", "band_gap_with_spin_orbit_eV": 4.16, "least_direct_gap_with_spin_orbit_eV": 4.33}, "structure": {"cell": {"a": 4.866, "b": 17.654, "c": 5.507, "beta": 90.03}, "sites": [["Li", "4e", 0.2293, 0.2131, 0.4325], ["Li", "4e", 0.2705, 0.7132, 0.4057], ["Sb", "4e", 0.2482, 0.5981, 0.9536], ["Sb", "4e", 0.252, 0.0983, -0.0199], ["O", "4e", 0.1423, 0.6181, 0.607], ["O", "4e", 0.1677, 0.6963, 0.0708], ["O", "4e", 0.3324, 0.1964, 0.0976], ["O", "4e", 0.3576, 0.118, 0.6336]], "relaxed_in": "r²SCAN+rVV10", "starting_structure": "a calculated one from the Materials Project"}, "ground_state": {"method": "r²SCAN+rVV10", "program": "dft", "energy_above_hull_meV_per_atom": 7, "band_gap_eV": 3.46, "band_gap_with_spin_orbit_eV": 3.46, "magnetic_order": "none"}, "notes_on_the_results": {"notes": ["The remaining notes are on the crystal's structure and ground state.", "Learned potentials relaxed some other structures of this formula and put them higher, and DFT didn't calculate them, so one may still be lower."], "on_the_method": {"known_error": "In our tests on crystals other than halides to which it gave 4 to 6 eV, HSE06 missed 14 measured band gaps by 0.4 eV on average, nearly always too narrow, and 28 edges of absorption by as much, either way."}}, "run_times": {"this_property": ["HSE06 single point with band energies, 2 runs (32 atoms, 12 k-points): 48 s (bands at 2 k-points) and 55 s (bands at 8 k-points) on 16 vCPUs (AMD EPYC).", "HSE06+SOC single point with band energies (32 atoms, 12 k-points, bands at 2 k-points): 11 min on 8 vCPUs (AMD EPYC).", "Together these used 1.9 vCPU-hours."]}}